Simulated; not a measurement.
{"formula": "Sc7Ru2Se2", "space_group": "Imm2", "property": "electric field gradients and quadrupole couplings", "method": {"name": "r²SCAN", "program": "dft", "known_error": "In our tests on 74 crystals, none a known magnet or with a U, 83 quadrupole couplings lay typically 10% from the measured ones, but small ones can be far off, and in four salts with nearly degenerate d orbitals Fe's Mössbauer splittings were mostly 1.6 to 3 times too large."}, "notes": ["The gradients are for atoms at rest. Vzz is the tensor's principal value of largest size. A coupling is the size of eQVzz/h, for the isotope's tabulated quadrupole moment Q (Stone, IAEA, INDC(NDS)-0833, 2021). A site's number counts its element's sites in the structure's order.", "The gradients are those of the magnetic state, whose order, uneven filling of the orbitals or slight distortion can give a site a gradient or an asymmetry that the structure's symmetry forbids. Where it makes a site's atoms differ, the largest is given. An NQR line leaves out the hyperfine field of that order, which would split it."], "caution": "Some of these results are doubtful; see the notes after them.", "values": {"sites": {"Sc1": {"Vzz_1e21_V_per_m2": 2.45, "asymmetry": 0.73, "Vzz_axis": "along c (towards a neighbouring Se)", "isotope": "45Sc", "quadrupole_coupling_size_MHz": 13.0, "highest_NQR_line_MHz": 2.64}, "Sc2": {"Vzz_1e21_V_per_m2": 2.78, "asymmetry": 0.47, "Vzz_axis": "along c", "isotope": "45Sc", "quadrupole_coupling_size_MHz": 14.8, "highest_NQR_line_MHz": 3.1}, "Sc3": {"Vzz_1e21_V_per_m2": -1.58, "asymmetry": 0.52, "Vzz_axis": "towards a neighbouring Ru", "isotope": "45Sc", "quadrupole_coupling_size_MHz": 8.41, "highest_NQR_line_MHz": 1.75}, "Sc4": {"Vzz_1e21_V_per_m2": -0.79, "asymmetry": 0.87, "Vzz_axis": "at 54° to its shortest bond (to Ru)", "isotope": "45Sc", "quadrupole_coupling_size_MHz": 4.19, "highest_NQR_line_MHz": 0.825}, "Ru": {"Vzz_1e21_V_per_m2": -12.5, "asymmetry": 0.5, "isotope": "101Ru", "quadrupole_coupling_size_MHz": 139, "highest_NQR_line_MHz": 39.9}, "Se1": {"Vzz_1e21_V_per_m2": -4.91, "asymmetry": 0.25}, "Se2": {"Vzz_1e21_V_per_m2": 1.16, "asymmetry": 0.36}}}, "structure": {"cell": {"a": 3.678, "b": 14.144, "c": 8.525}, "sites": [["Sc", "2a", 0, 0, 0], ["Sc", "4d", 0, 0.1257, 0.4147], ["Sc", "4d", 0, 0.3173, 0.6313], ["Sc", "4d", 0, 0.3584, 0.2571], ["Ru", "4d", 0, 0.2367, 0.937], ["Se", "2a", 0, 0, 0.6622], ["Se", "2b", 0, 0.5, 0.7566]], "relaxed_in": "r²SCAN", "starting_structure": "a guess, made by putting other elements into another crystal's structure, and relaxing or resizing it with learned potentials"}, "ground_state": {"method": "r²SCAN", "program": "dft", "energy_above_hull_meV_per_atom": 14, "magnetic_order": "ferromagnetic", "kind_of_order_is_decided_in_this_method": false}, "notes_on_the_results": {"notes": ["At Ru, Se1 and Se2, a coarser mesh of k-points may change the gradient by up to a quarter, or by 0.04 × 10²¹ V/m² where it is small.", "Where the asymmetry is near 1, Vzz's sign and axis say little.", "The remaining notes are on the crystal's structure and ground state.", "The magnetic order is undecided, since no order with opposed spins was tried. DFT often gives a metal weak moments that the real one lacks, so this one's may not be real."]}, "run_times": {"this_property": ["r²SCAN single point with electric field gradients, 2 runs (11 atoms, spin-polarised): 56 s (432 k-points) and 1.9 min (864 k-points) on 16 vCPUs (AMD EPYC)."]}}